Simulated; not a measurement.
{"formula": "Tl2SnO3", "space_group": "Pnma", "property": "Seebeck coefficient against doping and temperature", "of": {"carriers": "holes"}, "method": {"name": "Boltzmann equation at a constant relaxation time, on r²SCAN's bands with spin–orbit coupling", "program": "The DFT code and BoltzTraP2 26.3.1", "known_error": "In our only tests with gaps over 1 eV in r²SCAN, on three oxides and TiCoSb, whose gaps reach 2.2 eV, it fell short of all 14 measured coefficients, typically by a third. Our checks add no k-points between the lines that a note describes, so a value can occasionally be off by several times what they show, above all where many bands cross near an edge, as in a supercell."}, "notes": ["Each mass is that of one parabolic band with as many holes and the same conductivity or Seebeck coefficient.", "The values without an axis are for grains of all orientations side by side.", "While one sign of carrier conducts, the coefficient depends on how the relaxation time changes with energy, and not on its length. The second set of values has scattering in proportion to the density of states, which in doped crystals missed measurements by more, nearly always falling short, and sometimes had the wrong sign.", "The highest power factor is sought among the dopings of 10¹⁷ to 10²¹ per cm³ that give the coefficient the carriers' own sign, and leave the Fermi level within 0.5 eV of the gap.", "Doping only moves the Fermi level in the static crystal's bands, which is crude at 10²¹ per cm³. Phonon drag and polarons are left out, and whether the crystal can be so doped or so heated isn't calculated.", "The remaining notes are on the crystal's structure and ground state.", "The gap in r²SCAN is typically 20 to 30% too narrow, by our tests."], "values": {"net_doping_per_cm3": [1e+18, 1e+19, 1e+20, 1e+21], "seebeck_coefficient_microvolt_per_K": {"300 K": [596, 397, 200, 21], "600 K": [647, 449, 250, 57], "900 K": [678, 481, 282, 92]}, "seebeck_coefficient_with_scattering_by_density_of_states_microvolt_per_K": {"300 K": [578, 380, 187, 15], "600 K": [637, 439, 241, 40], "900 K": [655, 466, 267, 63]}, "seebeck_coefficient_by_axis_microvolt_per_K": {"a": {"300 K": [607, 409, 215, 25], "600 K": [664, 465, 267, 81], "900 K": [704, 509, 311, 136]}, "b": {"300 K": [595, 396, 198, 20], "600 K": [644, 446, 247, 51], "900 K": [672, 474, 275, 78]}, "c": {"300 K": [589, 390, 195, 26], "600 K": [648, 450, 252, 65], "900 K": [686, 491, 294, 118]}}, "conductivity_over_relaxation_time_1e18_per_ohm_m_s": {"300 K": [0.042, 0.42, 4.1, 28], "600 K": [0.036, 0.36, 3.5, 25], "900 K": [0.03, 0.3, 3.0, 22]}, "conductivity_over_relaxation_time_by_axis_1e18_per_ohm_m_s": {"a": {"300 K": [0.014, 0.14, 1.4, 13], "600 K": [0.014, 0.14, 1.4, 12], "900 K": [0.013, 0.13, 1.3, 12]}, "b": {"300 K": [0.1, 1.0, 9.8, 64], "600 K": [0.085, 0.84, 8.2, 57], "900 K": [0.07, 0.7, 6.8, 49]}, "c": {"300 K": [0.011, 0.11, 1.1, 7.7], "600 K": [0.0096, 0.095, 0.93, 6.9], "900 K": [0.0083, 0.083, 0.81, 6.5]}}, "undoped_seebeck_coefficient_microvolt_per_K": {"900 K": -349}, "undoped_seebeck_coefficient_with_scattering_by_density_of_states_microvolt_per_K": {"900 K": -694}, "undoped_seebeck_coefficient_by_axis_microvolt_per_K": {"a": {"900 K": -531}, "b": {"900 K": -185}, "c": {"900 K": -636}}, "undoped_conductivity_over_relaxation_time_1e18_per_ohm_m_s": {"900 K": 0.0018}, "undoped_conductivity_over_relaxation_time_by_axis_1e18_per_ohm_m_s": {"a": {"900 K": 0.0012}, "b": {"900 K": 0.0032}, "c": {"900 K": 0.0011}}, "undoped_carriers_of_each_sign_per_cm3": {"900 K": 1.9e+16}, "fermi_level_below_the_valence_band_top_eV": {"300 K": [-0.12, -0.06, 0.01, 0.17], "600 K": [-0.29, -0.17, -0.04, 0.16], "900 K": [-0.47, -0.29, -0.11, 0.14]}, "conductivity_mass_in_electron_masses": {"300 K": [0.67, 0.67, 0.68, 1.0], "600 K": [0.78, 0.79, 0.8, 1.1], "900 K": [0.93, 0.93, 0.95, 1.3]}, "seebeck_mass_in_electron_masses": {"300 K": [2.2, 2.2, 2.1, 0.71], "600 K": [1.6, 1.6, 1.6, 0.96], "900 K": [1.4, 1.4, 1.4, 1.1]}, "highest_power_factor_over_relaxation_time_1e10_W_per_m_K2_s": {"300 K": 17, "600 K": 24, "900 K": 30}, "doping_at_that_power_factor_per_cm3": {"300 K": 1e+20, "600 K": 2e+20, "900 K": 3e+20}, "seebeck_coefficient_at_that_power_factor_microvolt_per_K": {"300 K": 177, "600 K": 186, "900 K": 186}, "gap_of_these_bands_eV": 1.39}, "structure": {"cell": {"a": 10.265, "b": 3.247, "c": 12.603}, "sites": [["Tl", "4c", 0.1416, 0.25, 0.1063], ["Tl", "4c", 0.2975, 0.25, 0.3469], ["Sn", "4c", 0.0348, 0.25, 0.6102], ["O", "4c", 0.049, 0.25, 0.3115], ["O", "4c", 0.2046, 0.25, 0.692], ["O", "4c", 0.3945, 0.25, 0.0123]], "relaxed_in": "r²SCAN", "starting_structure": "a calculated one from the Materials Project"}, "ground_state": {"method": "r²SCAN", "program": "dft", "energy_above_hull_meV_per_atom": 0, "magnetic_order": "none"}, "notes_on_the_results": {"notes": ["The bands have a gap of 1.39 eV, against a gap of 1.47 eV without spin–orbit coupling.", "The sums count the calculated bands' states within 1.2 eV of the band edges, with BoltzTraP2's limit on the Fermi function's argument (fd._FD_XMAX) set to 60. For the second set, our script finds the mean squared velocity at each energy in bins of 0.005 meV, on up to eight randomly shifted k-meshes.", "BoltzTraP2 interpolated the bands from 653 k-points that symmetry leaves distinct, and misses further points near the edges by about 2 meV. The crystal's lattice planes lie up to 12.6 Å apart, so each k-point near a band edge was put on a line of 12 across the zone, at right angles to those planes. As a check, the sums were repeated with lines of half as many, and with a Fourier series that is smoother from one line to the next, each time with other random shifts. That changes the given tables of Seebeck coefficients and conductivities by 3% or less, with a coefficient's size taken as at least 86 μV/K and at most 500.", "The undoped values hang on the gap, and the coefficient above all on the assumption that electrons and holes have the same relaxation time. At 900 K they hold only for a perfect crystal, since a real one's defects can outnumber so few carriers. At 300 and 600 K so few carriers cross the gap that they aren't given."]}, "run_times": {"this_property": ["r²SCAN+SOC single point with band energies, 3 runs (24 atoms, 24 k-points): from 30 s (bands at 28 k-points) to 4.2 min (bands at 90 k-points) on 16 vCPUs, summing to 8.7 min.", "r²SCAN+SOC single point with band energies (24 atoms, 24 k-points, bands at 149 k-points): 5 s on one H100 GPU.", "r²SCAN+SOC single point with band energies, 2 runs (24 atoms, 24 k-points, bands at 164 k-points): 2.0 to 2.4 min each on 16 vCPUs (Intel Xeon).", "BoltzTraP2, band interpolation and Boltzmann transport, 3 runs (24 atoms, 13 bands): from 27 s (653 irreducible k-points) to 44 s (587 irreducible k-points) on 4 vCPUs (AMD EPYC), summing to 1.9 min.", "Together these used 3.6 vCPU-hours and 5 s of an H100."]}}